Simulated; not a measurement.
{"formula": "Ba2AuP", "space_group": "Fm-3m", "property": "large polarons", "method": {"name": "r²SCAN+rVV10, by Fröhlich's model and Feynman's solution of it, from the band masses, the Born charges and the vibrations at Γ, with the response to a field in r²SCAN", "program": "dft", "known_error": "In our tests on six simple semiconductors and halides, the electrons' coupling lay within 20% of the value that follows from measurements in five (listed by Devreese, arXiv:cond-mat/0004497) and was half of it in CuCl (whose measured phonon we took from memory), and holes, edges of d or f bands and compounds of Pb, Bi or Po weren't tested."}, "notes": ["Spin–orbit coupling is left out. Where an edge is made of the levels of Au, other than s levels, it can change that carrier's mass severalfold, and the other values change with the mass.", "Masses are in electron masses, at the polar phonons' energy from each band edge, and α is the Fröhlich coupling. The model leaves out short-range forces, which can trap a carrier whatever its α.", "Here k is in the reciprocal vectors of the cell that is given."], "caution": "Some of these results are doubtful; see the notes after them.", "structure": {"cell": {"a": 7.822}, "sites": [["Ba", "8c", 0.25, 0.25, 0.25], ["Au", "4a", 0, 0, 0], ["P", "4b", 0.5, 0.5, 0.5]], "relaxed_in": "r²SCAN+rVV10", "starting_structure": "a calculated one from the Alexandria database"}, "values": {"electron_frohlich_coupling": 0.372, "electron_polaron_binding_meV": 9.7, "electron_polaron_mass_m_e": 0.19, "hole_frohlich_coupling": null, "hole_polaron_binding_meV": null, "hole_polaron_mass_m_e": null, "mean_longitudinal_polar_phonon_meV": 26}, "ground_state": {"method": "r²SCAN+rVV10", "program": "dft", "energy_above_hull_meV_per_atom": 33, "magnetic_order": "none"}, "notes_on_the_results": {"notes": ["ε∞ is 14.92 and ε₀ is 31.5, and 1/ε∞ − 1/ε₀, as a mean over directions, is 0.0352. The longitudinal polar modes that screen most lie at about 26 meV.", "Electrons, at a point near k = (0.46, 0, 0): the conductivity mass is 0.17, and α uses ⟨√m⟩² = 0.21. Summed over the polar modes, α is 0.37, and with a mean phonon of 26 meV the length √(ħ/2mω) is 26.2 Å. The polaron is bound by 9.7 meV, and its mass is 0.19. With the band's anisotropy, the coupling adds to the polaron's mass, to first order, as α = 0.48 would in a round band. By direction and band, the masses run from about 0.074 to 0.44 or more, so one mass stands for them only roughly.", "Holes, at L: the conductivity mass is 0.52, and α uses ⟨√m⟩² = 0.45. Summed over the polar modes, α is 0.54, and with a mean phonon of 26 meV the length √(ħ/2mω) is 18.1 Å. The polaron is bound by 14.2 meV, and its mass is 0.60. With the band's anisotropy, the coupling adds to the polaron's mass, to first order, as α = 0.80 would in a round band. By direction and band, the masses run from about 0.17 to 46 or more, so one mass stands for them only roughly. The conductivity mass and the polaron's mass are unsure, since they depend on how the band is interpolated and averaged between the calculated directions. None of these numbers for the holes counts as a value, since in some directions their band turns back short of the energy at which its mass is fitted, so that the fitted masses jump from one direction to the next.", "Each band within 0.12 eV of an edge is calculated out to 0.4 Å⁻¹ from it, and interpolated smoothly between the calculated directions. The conductivity mass is from the carriers' mean squared speed in those bands, by Boltzmann's weights. Their kT is set to two fifths of the phonons' energy, so that a parabolic band's current would be carried at that energy.", "For the coupling and the range of masses, a band is taken as a parabola in each direction, which understates α and the polaron's mass where it flattens further out. Where it doesn't reach the phonons' energy, the parabola is fitted where it comes nearest to that, and is rough. In the coupling, a split-off band counts by its Boltzmann factor at 300 K, or is left out if it's over 0.04 eV away and flat in some direction. A polaron's mass is the conductivity mass times the factor that Feynman's whole solution gives for the ellipsoid that best fits its band.", "With so narrow a calculated gap, ε∞ and a light band's mass can be far off, and the polarons' values with them.", "The remaining notes are on the crystal's structure and ground state.", "An estimate puts this formula's other structure higher. It rests on a stored DFT result in the DFT code's r²SCAN, shifted by a fit to the scale of the DFT code's r²SCAN+rVV10. Only the shift depends on a structure that a learned potential relaxed.", "At its size, the gap in r²SCAN+rVV10 is typically 20 to 40% too narrow, by our tests, and can be under half the real one."]}, "run_times": {"this_property": ["r²SCAN+rVV10 finite-difference Γ-point phonons with their ground state (4 atoms, 6×6×6 k-mesh): 38 s on 4 vCPUs (Intel Xeon).", "r²SCAN DFPT permittivity and Born charges with their ground state (4 atoms, 6×6×6 k-mesh, 8×8×8 k-mesh for the density and further k-points of its own for the field's response): 49 s on 4 vCPUs (AMD EPYC).", "r²SCAN+rVV10 single point with band energies, 3 runs (4 atoms, 4×4×4 k-mesh): from 5 s (bands at 1 k-point) to 10 s (bands at 50 k-points) on 4 vCPUs (Intel Xeon), summing to 23 s.", "Together these used 7.3 vCPU-minutes."]}}